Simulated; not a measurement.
{"formula": "Mg2Au3Al5", "space_group": "Cmc2_1", "property": "Bader charges", "method": {"name": "r²SCAN, with Bader's analysis of the density", "program": "our DFT code", "known_error": "In our tests on over 100 crystals, our DFT code's and VASP's mean charges of an element differed by 0.01 e in the median, and by about 0.3 e at most, in perchlorates, where our DFT code's match a calculation with all the electrons."}, "notes": ["Sites are numbered by element in the order of the structure's list, and are given only where an element's atoms differ by 0.05 e or more.", "A Bader charge is not an oxidation state: in a salt it's usually smaller, and in an alloy it also counts how the atoms share the space.", "Our own script averages the atoms' charges, and gives any maximum of the density on a bond between two like atoms of a non-metal or metalloid to those atoms.", "Electrons between the atoms, as in an electride, count as an atom's unless the density has a maximum there.", "The values leave out spin–orbit coupling."], "structure": {"cell": {"a": 4.103, "b": 24.182, "c": 7.2}, "sites": [["Mg", "4a", 0, 0.0232, 0], ["Mg", "4a", 0, 0.3208, 0.1166], ["Au", "4a", 0, 0.1145, 0.7804], ["Au", "4a", 0, 0.2662, 0.6292], ["Au", "4a", 0, 0.4567, 0.7758], ["Al", "4a", 0, 0.0986, 0.4019], ["Al", "4a", 0, 0.2047, 0.323], ["Al", "4a", 0, 0.2094, 0.9309], ["Al", "4a", 0, 0.3757, 0.5304], ["Al", "4a", 0, 0.4435, 0.1494]], "relaxed_in": "r²SCAN", "starting_structure": "a calculated one from the Alexandria database"}, "values": {"mean_charges_e": {"Mg": 1.61, "Au": -3.35, "Al": 1.37}, "charges_of_unlike_sites_e": {"Au1": -3.24, "Au2": -3.67, "Au3": -3.14, "Al1": 1.05, "Al2": 1.04, "Al3": 1.81, "Al4": 1.49, "Al5": 1.44}, "mean_basin_volumes_Å3": {"Mg": 6.3, "Au": 37.0, "Al": 11.0}}, "ground_state": {"method": "r²SCAN", "program": "our DFT code", "energy_above_hull_meV_per_atom": 75, "magnetic_order": "none"}, "run_times": {"this_property": ["Our DFT code, r²SCAN single point with Bader charges (20 atoms, 288 k-points): 39 s on 16 vCPUs (Intel Xeon)."]}}